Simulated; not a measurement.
{"formula": "Pd6GaAs", "space_group": "P4/mmm", "property": "electric field gradients and quadrupole couplings", "method": {"name": "r²SCAN", "program": "dft", "known_error": "In our tests on 74 crystals, 83 quadrupole couplings of various elements lay typically 10% from the measured ones, and within 25% four times in five, though small ones can be far off."}, "notes": ["The gradients are for atoms at rest. Vzz is the tensor's principal value of largest size. A coupling is the size of eQVzz/h, for the isotope's tabulated quadrupole moment Q (Stone, IAEA, INDC(NDS)-0833, 2021). A site's number counts its element's sites in the structure's order."], "caution": "Some of these results are doubtful; see the notes after them.", "values": {"sites": {"Pd1": {"Vzz_1e21_V_per_m2": null}, "Pd2": {"Vzz_1e21_V_per_m2": null}, "Pd3": {"Vzz_1e21_V_per_m2": null}, "Ga": {"Vzz_1e21_V_per_m2": 0.2, "asymmetry": 0.0, "isotope": "69Ga", "quadrupole_coupling_size_MHz": 0.832, "highest_NQR_line_MHz": 0.416}, "As": {"Vzz_1e21_V_per_m2": 0.57, "asymmetry": 0.0, "Vzz_axis": "along c", "isotope": "75As", "quadrupole_coupling_size_MHz": 4.29, "highest_NQR_line_MHz": 2.14}}}, "structure": {"cell": {"a": 3.892, "c": 7.842}, "sites": [["Pd", "1a", 0, 0, 0], ["Pd", "1b", 0, 0, 0.5], ["Pd", "4i", 0, 0.5, 0.2487], ["Ga", "1c", 0.5, 0.5, 0], ["As", "1d", 0.5, 0.5, 0.5]], "relaxed_in": "r²SCAN", "starting_structure": "a guess, made by putting other elements into a known structure and scaling its cell"}, "ground_state": {"method": "r²SCAN", "program": "dft", "energy_above_hull_meV_per_atom": 103, "magnetic_order": "none"}, "notes_on_the_results": {"notes": ["In 10²¹ V/m², Vzz comes out as −6.21 (asymmetry 0.00) at Pd1, −9.86 (asymmetry 0.00) at Pd2 and −7.24 (asymmetry 0.14) at Pd3. That isn't given as a value, since it's what is left of large parts that cancel, on which our codes have disagreed.", "By Löwdin's projections, As's p orbital along the axis of Vzz holds 1.06 electrons, and the two across it 1.08 each on average. These counts move charge from anions to cations, so they compare only between sites with like neighbours, and to about 0.03 electron. In our tests an imbalance of under 0.2 electron followed the gradient poorly.", "At Ga, a coarser mesh of k-points may change the gradient by up to a quarter, or by 0.04 × 10²¹ V/m² where it is small."]}, "run_times": {"this_property": ["r²SCAN single point with electric field gradients (8 atoms, 3,150 k-points): 16 s on 16 vCPUs (AMD EPYC).", "r²SCAN single point with electric field gradients (8 atoms, 1,536 k-points): 38 s on 4 vCPUs (AMD EPYC).", "r²SCAN single point (8 atoms, 810 k-points): 25 s on 4 vCPUs (AMD EPYC).", "Together these used 8.5 vCPU-minutes."]}}